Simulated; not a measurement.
{"formula": "Sn3N4", "space_group": "Fd-3m", "property": "a U for most anions' p and metals' d shells, and the gap", "method": {"name": "ACBN0, starting from the crystal as relaxed in r²SCAN", "program": "Octopus 16.4; Quantum ESPRESSO 7.5", "run_in": "PBEsol+U by ACBN0", "as_run": ["Octopus calculated a U, less its J, for each shell below, from its own orbitals and occupations by ACBN0, self-consistently in PBEsol, without spin or spin–orbit coupling and with no atom moved."], "by_quantity": ["band gap: PBEsol with ACBN0's U's"], "in_general": "ACBN0 gives most anions' p shells and most metals' filled or filling d shells a U, from their Hartree–Fock energy, self-consistently in PBEsol without spin–orbit coupling. Its orbitals aren't orthogonalised, which can change gaps by 1 eV. A magnet starts from its ground state's order, and its orbitals' states aren't searched. On 67 crystals, four magnetic, our tests missed measured gaps by 0.5 eV on average, and by up to 2.4. Octopus calculates the U's and the bands, and Quantum ESPRESSO checks the gap with the same U's. Our own scripts read the gaps from them."}, "notes": ["Octopus calculated a U, less its J, for each shell below, from its own orbitals and occupations by ACBN0, self-consistently in PBEsol, without spin or spin–orbit coupling and with no atom moved.", "The band edges were sought on the k-mesh, and at the ground state's own edges and nearest valleys."], "values": {"band_gap_by_ACBN0_in_eV": 2.26, "mean_U_of_the_most_electronegative_anion's_p_shell_by_ACBN0_in_eV": 6.3}, "structure": {"origin_choice": 2, "cell": {"a": 9.037}, "sites": [["Sn", "8a", 0.125, 0.125, 0.125], ["Sn", "16d", 0.5, 0.5, 0.5], ["N", "32e", 0.259, 0.259, 0.259]], "relaxed_in": "r²SCAN", "starting_structure": "a calculated one from the Materials Project"}, "notes_on_the_results": {"notes": ["Hubbard U: Sn1 4d 17.06, Sn2 4d 17.04 and N 2p 6.31 eV. No other shell gets one. A state counts towards a U by its share on that shell, so the U is smaller, often by half, where the shell's band mixes with another.", "Band gap: those U's give 2.26 eV (Quantum ESPRESSO, which checks it, gives 2.28 eV). It is indirect, and the least direct one is 2.28 eV. In plain PBEsol, on the same structure, the gap is 0.50 eV."]}, "run_times": {"this_calculation": ["Octopus, PBEsol ACBN0 self-consistent DFT+U ground state with a second run without U (14 atoms, 4×4×4 k-mesh, 38×38×38 real-space grid): 26 min on 16 vCPUs (AMD EPYC)."]}}